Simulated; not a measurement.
{"formula": "Rb2Cu2NiF6", "space_group": "C2/m", "property": "refractive index and optical absorption", "method": {"name": "r²SCAN+U by independent particles, moved to HSE06's gap, without excitons, local fields, phonons or spin–orbit coupling", "program": "dft", "known_error": "We have no test on magnets, and in our tests on 54 other crystals with direct gaps over 1.2 eV, it missed the refractive index measured below the gap by 3% on average."}, "notes": ["In a magnet one shift for all transitions is crude, and those within an ion's own shell, which colour many such crystals, are missing.", "The onsets share the error of HSE06's gap. In our tests on 44 magnetic insulators of 3d metals, HSE06 missed the measured gap, mostly an edge of absorption, by 0.7 eV on average, and was usually too wide.", "The remaining notes are on the crystal's structure and ground state.", "In our tests on five chlorides and bromides, the gap in r²SCAN with a U was up to 1.5 eV too narrow. We have tested no fluoride, whose gap may be several eV too narrow.", "r²SCAN+U can choose the wrong magnetic order, or give one to a crystal that really has none."], "values": {"refractive_index_at_long_wavelengths": 1.61, "electronic_permittivity": 2.6, "refractive_index_at_589_nm": 1.64, "refractive_index_at_589_nm_by_polarisation": {"along b": 1.57, "at 13° from a": 1.63, "at 13° from c": 1.72}, "birefringence_at_long_wavelengths": 0.12, "birefringence_at_589_nm": 0.145, "abbe_number": 26, "onset_of_direct_absorption_at_1_per_μm_eV": 3.89, "onset_above_band_gap_eV": 0.54, "onset_of_direct_absorption_at_10_per_μm_eV": 4.02, "direct_absorption_at_589_nm_per_μm": 0, "efficiency_of_an_ideal_solar_cell_0.5_μm_thick_by_direct_absorption_percent": 0.5}, "structure": {"cell": {"a": 10.168, "b": 6.351, "c": 5.934, "beta": 116.09}, "sites": [["Rb", "4i", 0.2167, 0, 0.6698], ["Cu", "4i", 0.4558, 0, 0.261], ["Ni", "2a", 0, 0, 0], ["F", "4i", 0.2198, 0, 0.1782], ["F", "8j", -0.0037, 0.2158, 0.2474]], "relaxed_in": "r²SCAN+U (U = 2.4 eV on Ni)", "starting_structure": "a calculated one from the Alexandria database"}, "ground_state": {"method": "r²SCAN+U", "program": "dft", "energy_above_hull_meV_per_atom": 179, "magnetic_order": "antiferromagnetic"}, "notes_on_the_results": {"notes": ["Every transition is moved up by 1.47 eV, which makes the least direct gap 3.41 eV, as in HSE06. The band gap in HSE06 is 3.35 eV, and without phonons nothing is absorbed between the two.", "The transition across r²SCAN+U's least direct gap is weak: its Kane energy 2|p|²/m is 0.04 eV, as a mean over polarisations. The first transition at that point whose mean Kane energy is 1 eV or more lies 2.20 eV higher.", "Direct absorption that is under 1 per μm, but can still matter in a thick piece, begins at the least direct gap of 3.41 eV.", "Some polarisation reaches 1 per μm at 3.69 eV, and at 3.99 eV all of them do, a spread of 0.30 eV. The first polarisation lies at 6° from c and the last perpendicular to the bc plane, 81° apart.", "Up to 10 eV, the mean ε₂, smoothed by 0.1 eV, has peaks of 0.85 at 4.7 eV, 1.9 at 5.7 eV and 1.3 at 9.1 eV."]}, "run_times": {"this_property": ["HSE06 single point with band energies (22 atoms, 24 k-points, bands at 4 k-points, spin-polarised): 50 s on 16 vCPUs (Intel Xeon).", "r²SCAN+U single point with independent-particle optics (22 atoms, 120 k-points, 198 bands, k·p interpolation between the k-points, spin-polarised): 45 s on 16 vCPUs (AMD EPYC).", "r²SCAN+U single point with independent-particle optics (22 atoms, 120 k-points, 1 k-point for the optics, 43 empty bands, spin-polarised): 56 s on 16 vCPUs (Intel Xeon).", "Together these used 40 vCPU-minutes."]}}